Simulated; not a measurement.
{"material": "amorphous SiO₂/largely crystalline HfO₂ with an oxide layer of 75% Ca and 25% Sr", "family": "dipole layers between amorphous silica and largely crystalline hafnia", "design": {"dopant": "Sr", "codopant": "Ca", "share": 75}, "added_cations_1e14_per_cm2": {"Ca": 5.44, "Sr": 1.81}, "method": "Learned potentials made this structure. NEP89 quenched the two films, and PET-MAD relaxed them, and then, with every mass set to 25 u, melted the middle of the stack at 5000 K, held it at 3200 K for 4.5 ps, cooled it to 1400 K in 9 ps and then to 100 K, and relaxed it. r²SCAN at 500 eV (PAW, Γ point, dipole correction) then relaxed it for up to 12 steps, towards 0.12 eV/Å. Atoms tagged 0 stayed where the potentials put them, and those tagged 2 moved as one body. The undoped stacks' and crystalline oxides' values were calculated beforehand in the DFT code, with the same PAW files. A threshold shift is the vacuum step of a blank, which is the same stack with a layer of HfO₂, less this stack's.", "check_against_measurements": "This method missed its check: for six elements, differences between mean shifts were 0.32 V off, where 0.25 was allowed and predicting no change gives 0.44. That supports a large change's direction, and not its size. The other quantities are unchecked. No measured shift was compared for Ca. Measured with Sr alone, in other stacks: the most negative of five caps of unknown dose (Kirsch et al., Applied Physics Letters, 2008), whose shifts were 0.25 to 0.6 V in size (Sivasubramani et al., VLSI Symposium 2007).", "limits": "There is no silicon channel, gate metal or fixed charge, and the layer was put at the interface by hand. The potentials have no explicit long-range electrostatics. PET-MAD's energies favour large dipoles more than r²SCAN's do, so it probably exaggerates differences between layers. The slab's free faces can set its gap. The melt's height is fixed by an assumed volume for each oxide, which the added thickness mostly repeats.", "note": "This is one small glass. Its step scatters from glass to glass by 0.6 to 1.2 V, depending on the layer, so only the mean of many is a prediction. A state's shares are as the DFT code divides it among the atoms, and another division would give other shares.", "zero_of_the_shifts": "The blank only adds HfO₂ to HfO₂, which should shift nothing, yet its vacuum step lies 0.26 ± 0.05 V from that of the stack with no layer, for an unknown cause. So the zero of these shifts is unsure by about that much, and those from the blank were mostly more negative than the measured ones.", "threshold_shift_of_all_cells_V": {"mean": -0.994, "standard_error": 0.088, "cells": 128, "mean_from_the_stack_with_no_layer": -0.729}, "r2SCAN": {"vacuum_step_hafnia_less_silica_eV": -0.055, "slab_gap_eV": 3.785, "highest_filled_state_shares": {"Si": 0.0, "O": 0.95, "Hf": 0.05, "Ca": 0.0, "Sr": 0.0}, "lowest_empty_state_shares": {"Si": 0.15, "O": 0.64, "Hf": 0.07, "Ca": 0.08, "Sr": 0.07}, "threshold_shift_V": -1.862, "largest_force_left_eV_per_angstrom": 0.084, "dopants": {"Ca": {"effective_coordination_number": 4.63, "oxygen_bond_angstrom": 2.321, "share_of_its_oxygens_on_Si": 0.62, "share_of_its_oxygens_on_Hf": 0.42}, "Sr": {"effective_coordination_number": 4.63, "oxygen_bond_angstrom": 2.428, "share_of_its_oxygens_on_Si": 0.5, "share_of_its_oxygens_on_Hf": 0.8}}, "Si_O_Si_bridges": 42, "oxygens_on_one_Si": 12, "O_O_bonds": 0}, "structure_from_the_learned_potentials": {"cell_angstrom": [10.5, 10.5, 29.0], "elements": "Si Si O O Si O Si O O O O O Si O O O Si O O O O Si O O Si O O O O O Si O O O O O O Si O O Si O O O Si O O O O O O Si O Si O O O Si O Si Si O Si Si Si Si Si O Si O Si O O O O Hf O Hf O O Hf O O Hf Hf Hf O Hf Hf O Hf O O O O O O O O Hf Hf O O O Hf Hf O Hf O O O O O Hf O O Hf Hf O O O Hf O O O O O Hf O O O Hf Hf O O O O Hf Hf Hf O O O O Ca O Ca Sr O O Ca O Ca O Ca O Sr O O Ca", "tags": "1110110010101001010011110011100110001110111001110010000001111010000001102221222211111211211112222121222122122211211222111121112111222122112121211111111111111111", "positions_angstrom": [[8.197, 5.699, 12.98], [10.399, 2.277, 12.104], [9.528, 7.602, 10.208], [8.092, 8.083, 7.913], [0.05, 2.129, 9.036], [8.954, 8.683, 17.576], [3.524, 4.917, 7.938], [3.116, 3.634, 6.994], [1.764, 9.611, 10.554], [4.098, 6.416, 5.446], [7.882, 4.432, 13.844], [0.769, 2.7, 6.017], [10.172, 7.289, 11.684], [2.774, 8.664, 6.416], [2.64, 6.227, 7.579], [7.624, 1.382, 9.881], [5.498, 5.743, 6.078], [10.481, 2.794, 10.553], [1.29, 6.825, 5.49], [4.812, 10.078, 6.01], [3.816, 8.486, 10.626], [4.255, 4.84, 10.749], [3.376, 8.07, 16.577], [3.844, 0.658, 10.994], [6.309, 0.128, 6.204], [5.06, 5.32, 7.585], [6.971, 8.99, 12.319], [4.129, 5.916, 11.895], [3.243, 4.729, 9.509], [6.863, 2.955, 7.648], [2.055, 2.389, 6.973], [5.184, 2.127, 9.389], [1.66, 9.852, 15.522], [10.346, 6.828, 7.832], [1.585, 2.335, 8.532], [8.13, 5.674, 8.926], [1.282, 7.257, 11.596], [7.587, 2.225, 11.279], [6.1, 1.929, 11.893], [6.619, 6.899, 6.022], [1.838, 8.453, 16.279], [10.16, 0.608, 8.974], [7.865, 3.737, 10.805], [3.594, 10.123, 8.445], [2.75, 7.057, 6.185], [7.363, 6.072, 11.603], [5.721, 4.91, 10.034], [8.024, 7.054, 13.903], [6.418, 1.572, 5.445], [9.166, 7.465, 5.591], [0.794, 7.227, 16.023], [3.431, 10.082, 6.839], [10.021, 4.987, 6.08], [7.791, 7.989, 6.305], [2.642, 0.963, 6.475], [6.151, 4.342, 5.471], [6.517, 0.387, 7.79], [2.407, 8.432, 11.584], [2.928, 8.832, 13.018], [3.293, 9.946, 10.0], [4.769, 1.993, 10.937], [9.66, 3.036, 8.0], [7.285, 5.133, 10.25], [9.029, 7.041, 8.752], [10.364, 6.546, 6.221], [6.956, 3.012, 6.014], [6.589, 1.735, 8.675], [8.534, 3.008, 5.618], [9.867, 3.431, 6.426], [0.645, 0.878, 12.263], [8.102, 8.644, 13.35], [7.341, 9.453, 5.752], [5.993, 7.351, 23.549], [8.385, 9.1, 21.541], [3.185, 0.35, 23.496], [6.198, 3.259, 17.107], [5.664, 2.101, 21.738], [9.802, 0.347, 22.027], [5.992, 0.351, 23.549], [3.135, 9.102, 21.539], [5.058, 6.939, 16.594], [10.161, 2.17, 18.121], [10.452, 4.186, 16.187], [3.487, 2.047, 19.408], [7.864, 10.313, 16.529], [7.136, 9.1, 23.126], [9.777, 5.904, 12.433], [8.626, 1.904, 19.396], [4.551, 7.351, 22.022], [2.162, 3.602, 18.342], [0.056, 7.412, 18.176], [2.026, 1.941, 15.963], [2.762, 4.548, 14.737], [5.664, 5.6, 21.737], [3.135, 2.102, 21.54], [0.743, 0.347, 23.552], [3.135, 5.604, 21.54], [4.317, 3.904, 19.959], [8.433, 3.852, 23.501], [0.223, 4.148, 18.118], [1.888, 5.598, 23.127], [5.992, 3.852, 23.55], [0.413, 9.099, 21.739], [9.615, 8.557, 12.56], [7.138, 5.6, 23.127], [1.888, 2.098, 23.127], [5.268, 6.625, 14.723], [7.137, 2.1, 23.127], [0.743, 3.849, 23.555], [3.183, 3.85, 23.495], [6.385, 8.456, 16.744], [4.233, 7.102, 19.75], [8.384, 2.102, 21.542], [7.787, 5.386, 19.307], [2.107, 0.825, 18.703], [3.184, 7.351, 23.498], [9.8, 7.348, 22.027], [4.552, 3.852, 22.023], [4.531, 2.394, 17.711], [9.492, 3.944, 19.85], [7.483, 0.285, 18.539], [3.242, 5.48, 19.323], [0.412, 5.598, 21.74], [7.309, 1.835, 16.268], [6.63, 5.393, 17.31], [9.235, 5.808, 17.96], [0.412, 2.099, 21.742], [3.179, 3.588, 16.379], [7.163, 3.378, 18.953], [1.301, 5.983, 18.82], [0.744, 7.348, 23.552], [1.889, 9.097, 23.126], [9.8, 3.848, 22.028], [9.52, 0.202, 19.984], [8.434, 7.351, 23.502], [8.434, 0.349, 23.5], [4.577, 0.517, 19.954], [8.145, 9.009, 19.478], [4.552, 0.352, 22.024], [0.953, 0.703, 17.075], [5.663, 9.101, 21.736], [9.649, 0.569, 16.171], [8.384, 5.602, 21.542], [9.761, 7.714, 19.926], [9.142, 2.692, 14.994], [8.105, 9.469, 14.704], [5.09, 7.847, 12.73], [2.408, 0.687, 13.758], [5.025, 3.473, 15.512], [3.886, 5.364, 17.391], [9.772, 10.186, 10.796], [0.149, 3.286, 13.298], [0.785, 5.234, 14.393], [7.165, 7.262, 19.475], [8.047, 6.936, 16.224], [1.281, 9.002, 17.794], [3.422, 9.213, 19.073], [4.061, 3.342, 11.505], [8.76, 1.728, 12.253], [4.755, 4.664, 13.743]]}, "structure_after_r2SCAN": {"cell_angstrom": [10.5, 10.5, 29.0], "elements": "Si Si O O Si O Si O O O O O Si O O O Si O O O O Si O O Si O O O O O Si O O O O O O Si O O Si O O O Si O O O O O O Si O Si O O O Si O Si Si O Si Si Si Si Si O Si O Si O O O O Hf O Hf O O Hf O O Hf Hf Hf O Hf Hf O Hf O O O O O O O O Hf Hf O O O Hf Hf O Hf O O O O O Hf O O Hf Hf O O O Hf O O O O O Hf O O O Hf Hf O O O O Hf Hf Hf O O O O Ca O Ca Sr O O Ca O Ca O Ca O Sr O O Ca", "tags": "1110110010101001010011110011100110001110111001110010000001111010000001102221222211111211211112222121222122122211211222111121112111222122112121211111111111111111", "positions_angstrom": [[8.27, 5.597, 12.914], [10.448, 2.244, 12.07], [9.576, 7.57, 10.196], [8.092, 8.083, 7.913], [0.054, 2.134, 9.05], [8.997, 8.584, 17.506], [3.524, 4.917, 7.938], [3.116, 3.634, 6.994], [1.833, 9.5, 10.568], [4.098, 6.416, 5.446], [7.945, 4.32, 13.754], [0.769, 2.7, 6.017], [10.293, 7.178, 11.629], [2.774, 8.664, 6.416], [2.64, 6.227, 7.579], [7.633, 1.365, 9.853], [5.498, 5.743, 6.078], [10.509, 2.831, 10.542], [1.29, 6.825, 5.49], [4.812, 10.078, 6.01], [3.924, 8.438, 10.55], [4.275, 4.807, 10.731], [3.401, 7.945, 16.486], [3.876, 0.617, 10.996], [6.309, 0.128, 6.204], [5.06, 5.32, 7.585], [7.206, 8.908, 12.217], [4.156, 5.908, 11.853], [3.246, 4.71, 9.502], [6.863, 2.955, 7.648], [2.055, 2.389, 6.973], [5.183, 2.11, 9.384], [1.676, 9.724, 15.421], [10.346, 6.828, 7.832], [1.585, 2.335, 8.532], [8.13, 5.674, 8.926], [1.4, 7.111, 11.492], [7.624, 2.192, 11.259], [6.138, 1.882, 11.87], [6.619, 6.899, 6.022], [1.862, 8.335, 16.19], [10.172, 0.611, 9.02], [7.89, 3.698, 10.763], [3.594, 10.123, 8.445], [2.75, 7.057, 6.185], [7.374, 6.017, 11.587], [5.734, 4.857, 10.006], [8.153, 6.945, 13.846], [6.418, 1.572, 5.445], [9.166, 7.465, 5.591], [0.81, 7.116, 15.934], [3.431, 10.082, 6.839], [10.021, 4.987, 6.08], [7.791, 7.989, 6.305], [2.642, 0.963, 6.475], [6.151, 4.342, 5.471], [6.517, 0.387, 7.79], [2.53, 8.286, 11.533], [3.058, 8.686, 12.964], [3.334, 9.899, 10.002], [4.792, 1.961, 10.938], [9.66, 3.036, 8.0], [7.294, 5.094, 10.232], [9.029, 7.041, 8.752], [10.364, 6.546, 6.221], [6.956, 3.012, 6.014], [6.589, 1.735, 8.675], [8.534, 3.008, 5.618], [9.867, 3.431, 6.426], [0.7, 0.841, 12.17], [8.277, 8.531, 13.308], [7.341, 9.453, 5.752], [6.024, 7.231, 23.468], [8.416, 8.98, 21.46], [3.216, 0.23, 23.415], [6.231, 3.168, 16.999], [5.695, 1.981, 21.657], [9.833, 0.227, 21.946], [6.024, 0.231, 23.468], [3.167, 8.982, 21.458], [5.113, 6.849, 16.528], [10.222, 2.066, 18.045], [10.507, 4.082, 16.136], [3.538, 1.931, 19.332], [7.896, 10.215, 16.475], [7.168, 8.98, 23.045], [9.832, 5.783, 12.311], [8.68, 1.792, 19.32], [4.582, 7.231, 21.941], [2.21, 3.498, 18.266], [0.087, 7.303, 18.107], [2.07, 1.816, 15.877], [2.788, 4.489, 14.706], [5.695, 5.48, 21.656], [3.166, 1.982, 21.459], [0.774, 0.227, 23.471], [3.166, 5.484, 21.459], [4.36, 3.789, 19.877], [8.464, 3.732, 23.42], [0.271, 4.046, 18.064], [1.92, 5.478, 23.046], [6.024, 3.732, 23.47], [0.445, 8.979, 21.658], [9.819, 8.433, 12.574], [7.169, 5.48, 23.046], [1.919, 1.978, 23.046], [5.371, 6.57, 14.651], [7.169, 1.98, 23.046], [0.774, 3.729, 23.474], [3.215, 3.73, 23.414], [6.421, 8.385, 16.684], [4.279, 6.988, 19.66], [8.416, 1.982, 21.462], [7.838, 5.27, 19.233], [2.154, 0.718, 18.615], [3.216, 7.231, 23.417], [9.832, 7.228, 21.946], [4.583, 3.732, 21.942], [4.575, 2.294, 17.626], [9.53, 3.832, 19.771], [7.529, 0.182, 18.47], [3.29, 5.371, 19.249], [0.444, 5.478, 21.659], [7.332, 1.731, 16.17], [6.675, 5.3, 17.19], [9.281, 5.698, 17.884], [0.444, 1.979, 21.661], [3.213, 3.474, 16.319], [7.222, 3.268, 18.832], [1.351, 5.882, 18.73], [0.776, 7.228, 23.471], [1.921, 8.977, 23.045], [9.832, 3.728, 21.947], [9.562, 0.088, 19.892], [8.465, 7.231, 23.421], [8.465, 0.229, 23.419], [4.616, 0.399, 19.862], [8.179, 8.896, 19.407], [4.584, 0.232, 21.943], [0.994, 0.588, 17.004], [5.694, 8.981, 21.655], [9.679, 0.477, 16.111], [8.416, 5.483, 21.461], [9.803, 7.598, 19.848], [9.216, 2.578, 14.979], [8.201, 9.338, 14.661], [5.27, 7.791, 12.667], [2.456, 0.565, 13.703], [5.037, 3.329, 15.399], [3.957, 5.25, 17.316], [9.813, 10.111, 10.818], [0.206, 3.215, 13.286], [0.817, 5.173, 14.378], [7.212, 7.139, 19.366], [8.094, 6.852, 16.166], [1.314, 8.892, 17.699], [3.437, 9.093, 19.006], [4.088, 3.316, 11.494], [8.81, 1.681, 12.203], [4.748, 4.636, 13.72]]}, "run_times": ["melt and quench of 2 cells with the learned potential PET-MAD, 64 runs (160 atoms): 1,913 to 5,039 s each on 4 vCPUs (AMD EPYC, Intel Xeon).", "r²SCAN relaxation, 128 runs (160 atoms): 140 to 830 s each on 16 vCPUs (AMD EPYC, Intel Xeon).", "HSE06 single point, 4 runs (160 atoms): 437 to 638 s each on 16 vCPUs (AMD EPYC)."]}